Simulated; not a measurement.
{"formula": "K2SnBi", "space_group": "Pbcm", "property": "surface energy and work function", "of": {"face": "(1 1 0)", "termination": "K, with K at 0.58 Å and K at 1.01 Å beneath it as cut"}, "method": {"name": "r²SCAN+rVV10 on a slab", "program": "dft", "known_error": "In our r²SCAN tests, work functions were 0.2 eV too low on average and up to 0.7 (37 faces of 16 crystals), and five elements' mean surface energies within 21% of measurement; compounds' are untested."}, "notes": ["The surface stress is rough: in our test on one face of a metal, it went from 0.8 to 1.9 N/m with the mesh and the thickness.", "The slab is bare and stoichiometric. A learned potential (PET-OMat) chose its cut and starting positions, from which r²SCAN+rVV10 relaxed it. A reconstruction may have been missed, and no other thickness was tried.", "The values leave out spin–orbit coupling."], "caution": "Some of these results are doubtful; see the notes after them.", "structure": {"cell": {"a": 6.767, "b": 13.329, "c": 6.454}, "sites": [["K", "4d", 0.1122, 0.1666, 0.25], ["K", "4d", 0.3404, 0.4907, 0.25], ["Sn", "4c", 0.5906, 0.25, 0], ["Bi", "4d", 0.159, 0.8951, 0.25]], "relaxed_in": "r²SCAN+rVV10", "starting_structure": "a calculated one from the Materials Project", "slab": {"atoms": 32, "thickness_A": 12.1, "surface_cell": {"a": 6.45, "b": 14.95, "gamma": 90.0}}}, "values": {"surface_energy_J_per_m2": 0.35, "work_function_eV": 1.86, "tensile_surface_stress_averaged_over_directions_N_per_m": 0.2, "outer_atoms_move_out_from_slab_middle_A": {"K": -0.11}}, "ground_state": {"method": "r²SCAN+rVV10", "program": "dft", "energy_above_hull_meV_per_atom": 0, "magnetic_order": "none"}, "notes_on_the_results": {"notes": ["The atoms of so soft a crystal can stay where the learned potential left them, with forces under the limit, so the outer atoms' moves are unsure.", "The cut breaks 12.4 K–Sn (3.78 to 3.97 Å), 10.4 K–K (3.89 to 4.38 Å) and 6.2 K–Bi (3.61 to 3.63 Å) bonds per nm², for the two new faces together."]}, "run_times": {"this_property": ["The learned potential PET-OMat, first guess at the structure, which DFT may not use (16 atoms): 8 s on 4 vCPUs (AMD EPYC).", "The learned potential PET-OMat, screening and relaxations of candidate slabs, 3 runs (at most 112 atoms): from 31 s (1 face) to 5.9 min (14 faces) on 16 vCPUs (AMD EPYC), summing to 7.2 min.", "r²SCAN+rVV10 relaxation in a fixed cell, 4 runs (cell with vacuum): from 25 s (16 atoms, 36 k-points, 6 steps) to 46 s (32 atoms, 18 k-points, 5 steps) on 16 vCPUs (AMD EPYC), summing to 2.2 min.", "r²SCAN+rVV10 single point, 4 runs: from 2.6 min (32 atoms, 45 k-points, cell with vacuum) to 7.5 min (16 atoms, 396 k-points) on 4 vCPUs, summing to 17 min.", "r²SCAN+rVV10 single point, 3 runs: from 19 s (16 atoms, 360 k-points) to 36 s (32 atoms, 45 k-points, cell with vacuum) on 16 vCPUs (AMD EPYC), summing to 76 s.", "Together these used 4.0 vCPU-hours.", "These runs were for 4 cuts of its faces together."]}}